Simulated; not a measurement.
{"formula": "K2Be(SeO4)2·2H2O", "space_group": "P2_1/c", "property": "relaxed structure and formation energy", "method": {"name": "r²SCAN", "program": "dft", "known_error": "On oxides and halides in our tests, it missed measured formation enthalpies by 0.07 eV per atom and volumes by 1% on average. Its competing phases and elements may have used any of our builds. Put on one zero, their energies agreed within 0.13 meV per atom in nine of ten, but about one magnetic run in fifty ended in another state."}, "notes": ["A learned potential took the relaxation's first steps, and DFT finished it. No distortion of lower symmetry was looked for, except any that an order of spins or orbitals brings, so the crystal may be unstable against one.", "The hull is built from a list of measured and predicted phases of these elements, in the same method. Most of those were relaxed by a learned potential and then loosely by DFT, which in a few left the potential's cell as it was.", "The formation energy leaves out zero-point energy, which matters with so much hydrogen.", "A label such as K1 counts that element's sites, in the structure's order.", "Our list of phases has no other structure of this formula, so none was compared.", "The gap in r²SCAN is typically 20 to 30% too narrow, by our tests."], "structure": {"cell": {"a": 11.452, "b": 11.88, "c": 7.464, "beta": 96.27}, "sites": [["K", "4e", 0.0929, 0.2429, 0.4782], ["K", "4e", 0.3876, 0.099, 0.8313], ["Be", "4e", 0.2338, 0.5864, 0.9122], ["H", "4e", 0.0998, 0.5118, 0.6999], ["H", "4e", 0.1943, 0.5824, 0.6008], ["H", "4e", 0.2915, 0.7291, 0.3917], ["H", "4e", 0.4027, 0.6889, 0.955], ["Se", "4e", 0.1233, 0.5518, 0.2479], ["Se", "4e", 0.3698, 0.1119, 0.3397], ["O", "4e", 0.0028, 0.0962, 0.193], ["O", "4e", 0.1291, 0.0848, 0.7415], ["O", "4e", 0.1326, 0.6099, 0.0465], ["O", "4e", 0.1581, 0.5736, 0.7145], ["O", "4e", 0.234, 0.5976, 0.3901], ["O", "4e", 0.2634, 0.1913, 0.2458], ["O", "4e", 0.3117, 0.0208, 0.4793], ["O", "4e", 0.3204, 0.6928, 0.8969], ["O", "4e", 0.4347, 0.0423, 0.1914], ["O", "4e", 0.4584, 0.1904, 0.4754]], "relaxed_in": "r²SCAN", "before_relaxation": {"source": "a calculated one from the Materials Project", "space_group": "P2_1/c", "cell": {"a": 11.661, "b": 12.033, "c": 7.616, "beta": 95.95}, "sites": [["K", "4e", 0.0944, 0.241, 0.4812], ["K", "4e", 0.3889, 0.0978, 0.8294], ["Be", "4e", 0.2347, 0.5849, 0.9151], ["H", "4e", 0.1, 0.5129, 0.7065], ["H", "4e", 0.1932, 0.5834, 0.6057], ["H", "4e", 0.2898, 0.7304, 0.3965], ["H", "4e", 0.4013, 0.6885, 0.9615], ["Se", "4e", 0.1226, 0.5514, 0.2508], ["Se", "4e", 0.3703, 0.112, 0.3372], ["O", "4e", 0.0059, 0.0943, 0.1962], ["O", "4e", 0.1306, 0.0858, 0.7476], ["O", "4e", 0.134, 0.6081, 0.0492], ["O", "4e", 0.1594, 0.5736, 0.7204], ["O", "4e", 0.2299, 0.6003, 0.3953], ["O", "4e", 0.2658, 0.1945, 0.2469], ["O", "4e", 0.3116, 0.0225, 0.4792], ["O", "4e", 0.3197, 0.6918, 0.9038], ["O", "4e", 0.4319, 0.0407, 0.1868], ["O", "4e", 0.4618, 0.1899, 0.4689]]}}, "values": {"formation_energy_eV_per_atom": -1.382, "energy_above_hull_meV_per_atom": 0, "cohesive_energy_eV_per_atom": 3.92, "band_gap_eV": 4.71, "gap_is_direct": true, "least_direct_gap_eV": 4.71, "density_g_per_cm3": 2.69, "volume_Å3_per_atom": 13.28, "magnetic_order": "none", "dimensions_of_bonding": 3, "is_polar": false, "nearest_neighbours_Å": {"H–O": 0.98, "Be–O": 1.6, "Se–O": 1.63, "K–O": 2.66}, "neighbours": {"K1": "7 O at 2.72 to 3.02 Å", "K2": "8 O at 2.66 to 3.06 Å", "Be": "4 O at 1.60 to 1.64 Å [BeO₄ tetrahedron, angles 103 to 115°]", "H1, H2, H3 and H4": "1 O at 0.98 to 0.99 Å, facing 1 O at 1.62 to 1.70 Å (O–H···O 171 to 176°)", "Se1 and Se2": "4 O at 1.63 to 1.69 Å [SeO₄ tetrahedron, angles 104 to 114°]", "O1 and O9": "1 Se at 1.63 to 1.64 Å and 2 K at 2.66 to 2.86 Å", "O2 and O6": "1 Se at 1.63 to 1.64 Å and 3 K at 2.72 to 2.97 Å", "O3 and O7": "1 Be at 1.60 to 1.64 Å, 1 Se at 1.67 to 1.69 Å and 1 K at 2.83 to 3.02 Å", "O4 and O8": "2 H at 0.98 to 0.99 Å (109 to 111° apart) and 1 Be at 1.62 to 1.63 Å", "O5": "1 Se at 1.65 Å and 1 K at 2.98 Å", "O10": "1 H at 1.62 Å (bonded to another atom), 1 Se at 1.64 Å and 2 K at 2.81 and 3.06 Å"}, "shortest_distances_of_other_pairs_Å": {"K–K": 3.74}, "lowest_mixture_of_other_formulas": [{"formula": "K3(HSeO4)(SeO4)", "space_group": "Cc", "share_of_atoms": 0.491, "formation_energy_eV_per_atom": -1.377, "structure_is_from": "the Materials Project"}, {"formula": "BeSeO4·4H2O", "space_group": "Cmce", "share_of_atoms": 0.395, "formation_energy_eV_per_atom": -1.194, "structure_is_from": "the Materials Project"}, {"formula": "BeSeO4", "space_group": "I-4", "share_of_atoms": 0.079, "formation_energy_eV_per_atom": -1.429, "structure_is_by_analogy": true}, {"formula": "BeO", "space_group": "P6_3mc", "share_of_atoms": 0.035, "formation_energy_eV_per_atom": -2.978, "structure_is_from": "the Materials Project"}], "energy_above_that_mixture_meV_per_atom": -17}, "notes_on_the_results": {"notes": ["Through its 4 O, Be shares corners with 2 Se. Through its 4 O, each Se shares a corner with 1 Be. That count leaves out K.", "The formation energy is relative to bcc K, hcp Be, H₂ molecules, trigonal Se and O₂ molecules.", "The relaxed crystal is itself among the listed phases, one from the Materials Project, and the Materials Project or the COD lists a sample in its space group.", "No moments survive from a start with parallel spins.", "The band gap is direct, at Γ."]}, "run_times": {"relaxation_and_ground_state": ["The learned potential PET-MAD, first guess at the structure, which DFT may not use (76 atoms): 21 s on 4 vCPUs (AMD EPYC).", "r²SCAN single point, 2 runs (76 atoms): 27 s (40 k-points) and 29 s (12 k-points, spin-polarised) on 16 vCPUs (Intel Xeon).", "r²SCAN relaxation (76 atoms, 12 k-points, 7 steps): 44 s on 16 vCPUs (Intel Xeon).", "r²SCAN single point with band energies, 2 runs (76 atoms, 12 k-points): 32 s (bands at 15 k-points) and 46 s (bands at 52 k-points) on 16 vCPUs (Intel Xeon).", "Together these used 49 vCPU-minutes."]}}